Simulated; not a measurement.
{"formula": "LaAsS3", "space_group": "Pna2_1", "property": "electric field gradients and quadrupole couplings", "method": {"name": "r²SCAN", "program": "dft", "known_error": "In our tests on 74 crystals, 83 quadrupole couplings of various elements lay typically 10% from the measured ones, and within 25% four times in five, though small ones can be far off."}, "notes": ["The gradients are for atoms at rest. Vzz is the tensor's principal value of largest size. A coupling is the size of eQVzz/h, for the isotope's tabulated quadrupole moment Q (Stone, IAEA, INDC(NDS)-0833, 2021). A site's number counts its element's sites in the structure's order.", "The remaining notes are on the crystal's structure and ground state.", "The gap in r²SCAN is typically 20 to 30% too narrow, by our tests."], "caution": "The crystal's structure or ground state is in some doubt; see the notes after the results.", "values": {"sites": {"La": {"Vzz_1e21_V_per_m2": -6.68, "asymmetry": 0.41, "isotope": "139La", "quadrupole_coupling_size_MHz": 33.3, "highest_NQR_line_MHz": 7.01}, "As": {"Vzz_1e21_V_per_m2": -12.2, "asymmetry": 0.24, "Vzz_axis": "at 55° to its shortest bond (to S)", "isotope": "75As", "quadrupole_coupling_size_MHz": 92.0, "highest_NQR_line_MHz": 46.5}, "S1": {"Vzz_1e21_V_per_m2": 13.0, "asymmetry": 0.25, "isotope": "33S", "quadrupole_coupling_size_MHz": 21.8, "highest_NQR_line_MHz": 11.0}, "S2": {"Vzz_1e21_V_per_m2": 13.7, "asymmetry": 0.07, "isotope": "33S", "quadrupole_coupling_size_MHz": 23.0, "highest_NQR_line_MHz": 11.5}, "S3": {"Vzz_1e21_V_per_m2": 13.7, "asymmetry": 0.3, "isotope": "33S", "quadrupole_coupling_size_MHz": 23.0, "highest_NQR_line_MHz": 11.7}}}, "structure": {"cell": {"a": 7.515, "b": 6.637, "c": 9.602}, "sites": [["La", "4a", 0.1109, 0.0406, 0], ["As", "4a", 0.0415, 0.5381, 0.2138], ["S", "4a", 0.0327, 0.3591, 0.4955], ["S", "4a", 0.1695, 0.8214, 0.3019], ["S", "4a", 0.2017, 0.8502, 0.6826]], "relaxed_in": "r²SCAN", "starting_structure": "a calculated one from the Alexandria database"}, "ground_state": {"method": "r²SCAN", "program": "dft", "energy_above_hull_meV_per_atom": 39, "magnetic_order": "none"}, "notes_on_the_results": {"notes": ["By Löwdin's projections, As's p orbital along the axis of Vzz holds 1.03 electrons, and the two across it 0.83 each on average. These counts move charge from anions to cations, so they compare only between sites with like neighbours, and to about 0.03 electron. In our tests such counts followed large changes of a gradient, but not always those of about 10%.", "The remaining notes are on the crystal's structure and ground state.", "Another structure of this formula, one built by analogy with a form of LaAsO₃, in space group P2_1/m, lies 33 meV per atom below the crystal."]}, "run_times": {"this_property": ["r²SCAN single point with electric field gradients (20 atoms, 90 k-points): 35 s on 4 vCPUs (AMD EPYC).", "r²SCAN single point (20 atoms, 90 k-points): 54 s on 4 vCPUs (AMD EPYC).", "Together these used 5.9 vCPU-minutes."]}}